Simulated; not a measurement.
{"molecule": "AgCl", "what": "How silver monochloride ionises, takes up an electron and breaks into ions, in the gas", "formula": "AgCl", "about": "Each species is calculated as one molecule in vacuum, in its lowest form found. Molecules are chosen to fill series, and some have never been made.", "series": ["The ions of MCl, in the gas", "The ions of AgX, in the gas", "Ions by the loss of Cl from MCl, in the gas", "Ions by the loss of X from AgX, in the gas"], "method": {"program": "PySCF 2.15.1, with density fitting. Our own code converges most of its orbitals, by direct minimisation, moves the atoms, and does some of its sums in a faster order.", "structures": "Relaxed in ωB97X-D3(BJ) and def2-TZVP (def2-SVP on C and H past 12 atoms), with core potentials beyond Kr, and with diffuse s and p functions for an anion. Differences of its forces gave the harmonic vibrations. Hirshfeld's charges and spins rest on spherical, spin-restricted Hartree–Fock atoms in their ground configurations, with fractional fillings.", "search": "A neutral's shapes, conformers and spins were searched with the learned potential OrbMol-v2, and then with DFT. Each ion was relaxed in its likely spins, first in def2-SVP, from the neutral's structure, from forms that the potential proposed and, with up to 8 atoms, from stretched and bent ones. It's the lowest form that any start reached, even if its bonds changed. Other isomers weren't searched for, and may lie lower.", "energies": "Differences of single points on those structures, with all electrons and scalar relativity (X2C), in x2c-TZVPPall with diffuse s, p and d functions (on H, x2c-TZVPall with a diffuse s). Each electronic state is the lowest found in ωB97X-D3(BJ), and the other methods start from it. Open shells are unrestricted, and so is a singlet where that was found to lower it. The main method is ωB97M-V, whose VV10 term is added after convergence, and B2GP-PLYP is a double hybrid. Each species has the spin that is lowest in ωB97M-V, unless all three other functionals put another lower. PBE0, and r²SCAN more so, tend to spread a hole or an extra electron too widely, which makes such ions too stable. An anion counts only if it holds its electron, in ωB97M-V and at its own structure, since the energy of one that doesn't depends on the basis.", "CCSD(T)": "On BHandHLYP's determinant of the same state, in x2c-QZVPPall with diffuse s to f functions (on H, x2c-TZVPPall with diffuse s and p). The empty orbitals are cut to the natural ones with fillings over about 10⁻⁴, and MP2 adds the rest. The valence is correlated, with the outer core of groups 1 to 12 and the filled d shell of groups 13 and 14. It isn't extrapolated to a complete basis.", "shared_terms": "Every method's value includes the same spin–orbit shift, from two-component X2C with Boettger's screening, in a split-valence basis, with 30% exact and 70% non-collinear Slater exchange, whose spin part is scaled where a transition metal's spin would otherwise change. In tests that scaling itself lowered a state by up to 0.14 eV (2% of an ionisation energy), and which states had it isn't recorded. The shift can also miss much of a degenerate level's lowering, which matters most in small radicals of heavy metals. Adiabatic values and thresholds are for 0 K, with the same unscaled zero-point energies. Vertical ones have none. An affinity is positive where the anion lies below the neutral.", "neutrals_whose_search_was_refined_in_PBE0-D3(BJ)_in_dft": ["AgCl"]}, "checks_against_measurements": ["On 24 measured vertical ionisation energies of transition metals' compounds (d⁰ and d¹⁰ halides and oxides, metallocenes and two carbonyls), ωB97M-V is off by a mean of 0.22 eV (2.3%), which passes the limit of 5% that was set beforehand, as do its trends. Its mean signed error is -0.7%, and its largest is 0.64 eV. Its differences between related molecules are 32% off, and 27 of the 30 that are clearly not zero have the right sign. The other methods' mean errors are PBE0-D3(BJ) 3.5% on 24, r²SCAN-D4 4.2% on 24, B2GP-PLYP-D3(BJ) 4.2% on 24, CCSD(T) 1.6% on 16.", "On 23 measured adiabatic ionisation energies of transition metals' compounds (small oxides, carbonyls, Cp compounds and three monofluorides), ωB97M-V is off by a mean of 0.22 eV (2.9%), which passes the limit of 5% that was set beforehand, as do its trends. It had no case like this one, so this counts as unchecked.", "On 36 measured adiabatic electron affinities of transition metals' compounds (mostly oxides and carbonyls, with only two halides), ωB97M-V is off by a mean of 0.20 eV (9.8%), which passes the limit of 12% that was set beforehand, as do its trends. Its mean signed error is -5.6%, and its largest is 0.82 eV. Its differences between related molecules are 32% off, and 71 of the 72 that are clearly not zero have the right sign. The other methods' mean errors are PBE0-D3(BJ) 9.5% on 36, r²SCAN-D4 10.7% on 36, B2GP-PLYP-D3(BJ) 18.5% on 36, CCSD(T) 4.9% on 30.", "On 14 measured vertical detachment energies (two thirds of them of metal halides' closed-shell anions), ωB97M-V is off by a mean of 0.13 eV (2.7%), but that is too few to judge. It gave no value for 1 more. Its mean signed error is -2.0%, and its largest is 0.22 eV. Its differences between related molecules are 17% off, and 5 of the 5 that are clearly not zero have the right sign. The other methods' mean errors are PBE0-D3(BJ) 11.1% on 14, r²SCAN-D4 15.0% on 14, B2GP-PLYP-D3(BJ) 5.4% on 14, CCSD(T) 1.2% on 14.", "On 16 measured thresholds of dissociative ionisation (of halomethanes, three hydrides and three carbonyls), ωB97M-V is off by a mean of 0.25 eV (2.1%), which passes the limit of 3% that was set beforehand, as do its trends. It had no case like this one, so this counts as unchecked.", "Vertical affinities and the other thresholds have no check of their own."], "check_of_the_search": "120 of these molecules, of up to 25 atoms, were drawn at random and calculated again from other starts, with twice the search. Of 63 main-group ones, 59 kept their ionisation energies and adiabatic affinity within 0.05 eV (about 0.5% of an ionisation energy), and in 1 a value changed by over 0.2 eV or only one search found the ion. Of 57 with a transition metal, 54 kept their ionisation energies and adiabatic affinity within 0.05 eV (about 0.5% of an ionisation energy), and in none a value changed by over 0.2 eV or only one search found the ion.", "check_in_a_second_code": "Psi4 1.11 repeated ωB97M-V's single points for 56 small molecules drawn at random, from its own first guess and with no search for the electronic state. Of 99 adiabatic ionisation energies and affinities, 88 agree within 0.02 eV (about 0.2% of an ionisation energy, or 1% of an affinity), and 9 differ by over 0.1 eV. In 8 of those Psi4's total energies are the higher, as they would be if it stopped in a higher state. The median difference is 0.3 meV. ", "doubts": ["Some of these results are doubtful; see the notes after them."], "ionisation": {"vertical_ionisation_energy": {"eV": {"ωB97M-V": 9.95, "PBE0-D3(BJ)": 9.94, "r²SCAN-D4": 9.96, "B2GP-PLYP-D3(BJ)": 9.96, "CCSD(T)": 10.0}, "agreement": "They agree on its sign, and span 0.06 eV (1% of ωB97M-V's).", "of_which_eV": {"spin–orbit": -0.05}}, "adiabatic_ionisation_energy": {"eV": {"ωB97M-V": 9.85, "PBE0-D3(BJ)": 9.89, "r²SCAN-D4": 9.96, "B2GP-PLYP-D3(BJ)": 9.86, "CCSD(T)": 9.92}, "agreement": "They agree on its sign, and span 0.11 eV (1% of ωB97M-V's).", "of_which_eV": {"zero-point": -0.01, "spin–orbit": -0.05}}, "the_ion's_relaxation_from_the_neutral's_structure_in_ωB97M-V_eV": -0.1, "the_orbital_that_is_emptied_in_ωB97M-V": {"percent_on": {"Cl 3p": 93, "Ag 4d": 6}, "rms_radius_Å": 1.3, "without_that_electron_it_is_a": "doublet"}}, "attachment": {"vertical_electron_affinity": {"eV": {"ωB97M-V": 1.31, "PBE0-D3(BJ)": 1.46, "r²SCAN-D4": 1.58, "B2GP-PLYP-D3(BJ)": 1.43, "CCSD(T)": 1.47}, "agreement": "They agree on its sign, and span 0.27 eV (21% of ωB97M-V's).", "of_which_eV": {"spin–orbit": 0.0}}, "adiabatic_electron_affinity": {"eV": {"ωB97M-V": 1.42, "PBE0-D3(BJ)": 1.55, "r²SCAN-D4": 1.66, "B2GP-PLYP-D3(BJ)": 1.53, "CCSD(T)": 1.55}, "agreement": "They agree on its sign, and span 0.24 eV (17% of ωB97M-V's).", "of_which_eV": {"zero-point": 0.01, "spin–orbit": 0.0}}, "anion's_vertical_detachment_energy": {"eV": {"ωB97M-V": 1.52, "PBE0-D3(BJ)": 1.68, "r²SCAN-D4": 1.8, "B2GP-PLYP-D3(BJ)": 1.65, "CCSD(T)": 1.69}, "agreement": "They agree on its sign, and span 0.28 eV (18% of ωB97M-V's).", "of_which_eV": {"spin–orbit": 0.0}}, "the_ion's_relaxation_from_the_neutral's_structure_in_ωB97M-V_eV": -0.1, "the_extra_electron's_orbital_in_the_relaxed_anion_in_ωB97M-V": {"percent_on": {"Ag 5s": 75, "Cl 3p": 9, "beyond the free atoms' filled and partly filled shells": 13}, "rms_radius_Å": 2.3, "without_that_electron_it_is_a": "singlet"}}, "breaking": {"a_threshold_is": "The least energy that an electron has to bring, for two parts at rest in their lowest forms. An ion can appear later than that, since no barrier or rate of breaking is calculated, and attachment happens only at the molecule's resonances, which aren't calculated either. A negative threshold means that the step gives out energy. To break a bond into neutrals or an ion pair, an electron usually has to excite the molecule first, which can take several eV more than the energy given. Only the breaks that are listed were calculated, and another, such as one within a ligand or the loss of H2 or HX, may need less.", "breaks": [{"parts": [{"species": "Ag", "name": "silver atom", "spins": {"Ag": "doublet", "Ag⁺": "singlet", "Ag⁻": "singlet"}, "in_ωB97M-V_eV": {"adiabatic ionisation energy": 7.26, "adiabatic electron affinity": 1.09}}, {"species": "Cl", "name": "chlorine atom", "spins": {"Cl": "doublet", "Cl⁺": "triplet", "Cl⁻": "singlet"}, "in_ωB97M-V_eV": {"adiabatic ionisation energy": 12.99, "adiabatic electron affinity": 3.59}}], "thresholds": [{"bond dissociation energy at 0 K": "AgCl → Ag + Cl", "eV": {"ωB97M-V": 3.32, "PBE0-D3(BJ)": 3.1, "r²SCAN-D4": 3.18, "B2GP-PLYP-D3(BJ)": 3.08, "CCSD(T)": 3.13}, "agreement": "They agree on its sign, and span 0.24 eV (7% of ωB97M-V's).", "of_which_eV": {"zero-point": -0.02, "spin–orbit": -0.04}}, {"dissociative ionisation": "e⁻ + AgCl → Ag⁺ + Cl + 2 e⁻", "eV": {"ωB97M-V": 10.59, "PBE0-D3(BJ)": 10.74, "r²SCAN-D4": 10.98, "B2GP-PLYP-D3(BJ)": 10.64, "CCSD(T)": 10.68}, "agreement": "They agree on its sign, and span 0.39 eV (4% of ωB97M-V's).", "of_which_eV": {"zero-point": -0.02, "spin–orbit": -0.03}, "dissociation_energy_of_AgCl⁺_into_these_in_ωB97M-V_eV": 0.74}, {"dissociative ionisation": "e⁻ + AgCl → Ag + Cl⁺ + 2 e⁻", "eV": {"ωB97M-V": 16.31, "PBE0-D3(BJ)": 16.08, "r²SCAN-D4": 16.21, "B2GP-PLYP-D3(BJ)": 15.97, "CCSD(T)": 16.03}, "agreement": "They agree on its sign, and span 0.34 eV (2% of ωB97M-V's).", "of_which_eV": {"zero-point": -0.02, "spin–orbit": -0.01}, "dissociation_energy_of_AgCl⁺_into_these_in_ωB97M-V_eV": 6.46}, {"dissociative attachment": "e⁻ + AgCl → Ag⁻ + Cl", "eV": {"ωB97M-V": 2.24, "PBE0-D3(BJ)": 1.98, "r²SCAN-D4": 1.97, "B2GP-PLYP-D3(BJ)": 1.93, "CCSD(T)": 1.85}, "agreement": "They agree on its sign, and span 0.39 eV (17% of ωB97M-V's).", "of_which_eV": {"zero-point": -0.02, "spin–orbit": -0.04}, "dissociation_energy_of_AgCl⁻_into_these_in_ωB97M-V_eV": 3.65}, {"dissociative attachment": "e⁻ + AgCl → Ag + Cl⁻", "eV": {"ωB97M-V": -0.26, "PBE0-D3(BJ)": -0.42, "r²SCAN-D4": -0.39, "B2GP-PLYP-D3(BJ)": -0.43, "CCSD(T)": -0.4}, "agreement": "They agree on its sign, and span 0.17 eV (65% of ωB97M-V's).", "of_which_eV": {"zero-point": -0.02, "spin–orbit": 0.0}, "dissociation_energy_of_AgCl⁻_into_these_in_ωB97M-V_eV": 1.15}, {"ion pair": "e⁻ + AgCl → Ag⁺ + Cl⁻ + e⁻", "eV": {"ωB97M-V": 7.0, "PBE0-D3(BJ)": 7.22, "r²SCAN-D4": 7.4, "B2GP-PLYP-D3(BJ)": 7.13, "CCSD(T)": 7.16}, "agreement": "They agree on its sign, and span 0.40 eV (6% of ωB97M-V's).", "of_which_eV": {"zero-point": -0.02, "spin–orbit": 0.01}}]}], "notes": ["In ωB97M-V the lowest dissociative ionisation here is e⁻ + AgCl → Ag⁺ + Cl + 2 e⁻, at 10.59 eV. It's the lowest in the other methods too.", "In ωB97M-V the lowest dissociative attachment here is e⁻ + AgCl → Ag + Cl⁻, at -0.26 eV. It's the lowest in the other methods too."]}, "structures": [{"species": "AgCl", "spin": "singlet", "in_ωB97X-D3(BJ)": {"parts": [{"part": "Ag", "count": 1, "Hirshfeld_charge_e": 0.43}, {"part": "Cl", "count": 1, "distances_Å": {"Ag–Cl": 2.292}, "Hirshfeld_charge_e": -0.43}], "zero_point_energy_eV": 0.021, "harmonic_wavenumbers_cm⁻¹": "342", "atoms_Å": "Ag 0.000 0.000 0.000; Cl 0.054 0.847 2.129"}}, {"species": "AgCl⁺", "spin": "doublet", "⟨S²⟩_in_ωB97M-V": 0.75, "starts_relaxed": {"by DFT": 4}, "in_ωB97X-D3(BJ)": {"parts": [{"part": "Ag", "count": 1, "Hirshfeld_charge_e": 0.75, "Hirshfeld_spin": 0.04}, {"part": "Cl", "count": 1, "distances_Å": {"Ag–Cl": 2.479}, "Hirshfeld_charge_e": 0.25, "Hirshfeld_spin": 0.96}], "zero_point_energy_eV": 0.012, "harmonic_wavenumbers_cm⁻¹": "187", "atoms_Å": "Ag 0.000 0.000 0.000; Cl 0.070 0.893 2.311"}}, {"species": "AgCl⁻", "spin": "doublet", "⟨S²⟩_in_ωB97M-V": 0.75, "starts_relaxed": {"by DFT": 4}, "in_ωB97X-D3(BJ)": {"parts": [{"part": "Ag", "count": 1, "Hirshfeld_charge_e": -0.38, "Hirshfeld_spin": 0.93}, {"part": "Cl", "count": 1, "distances_Å": {"Ag–Cl": 2.466}, "Hirshfeld_charge_e": -0.62, "Hirshfeld_spin": 0.07}], "zero_point_energy_eV": 0.014, "harmonic_wavenumbers_cm⁻¹": "223", "atoms_Å": "Ag 0.000 0.000 0.000; Cl 0.011 0.945 2.278"}}], "notes_on_the_results": {"doubts": ["ωB97M-V is 0.39 eV from CCSD(T) for e⁻ + AgCl → Ag⁻ + Cl, so the main value is unsure."]}, "run_times": ["ωB97X-D3(BJ) relaxations of a neutral species, with its vibrations, and its single points in four functionals and with spin–orbit coupling, and its ions at that structure, its Hartree–Fock orbitals and its dipole in small fields, in PySCF, 3 runs (1 to 2 atoms): 20 to 166 s each on 4 vCPUs (AMD EPYC).", "CCSD(T) in a quadruple-zeta basis, in PySCF, 3 runs (2 atoms): 119 to 198 s each on 8 vCPUs (AMD EPYC).", "ωB97X-D3(BJ) relaxations of a cation, with its vibrations, and its single points in four functionals and with spin–orbit coupling, in PySCF, 3 runs (1 to 2 atoms): 14 to 226 s each on 4 vCPUs (AMD EPYC).", "ωB97X-D3(BJ) relaxations of an anion, with its vibrations, and its single points in four functionals and with spin–orbit coupling, in PySCF, 3 runs (1 to 2 atoms): 13 to 110 s each on 4 vCPUs (AMD EPYC).", "CCSD(T) in a quadruple-zeta basis, in PySCF, 6 runs (1 atoms): 6 to 39 s each on 4 vCPUs (AMD EPYC)."]}